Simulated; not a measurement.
{"formula": "NaInO2", "space_group": "R-3m", "property": "the gap and the moments in HISS, a hybrid with two range separations", "method": {"name": "a middle-range hybrid, starting from the crystal as relaxed in r²SCAN", "program": "dft", "run_in": "HISS", "in_general": "HISS has exact exchange only at middle range (Lucero et al., 2012). Spin–orbit coupling and zero-point motion are left out. Allowing for those, in our tests it usually beat HSE06 in main-group semiconductors above 1.5 eV (tetrahedral ones mostly within 0.3), copper and silver halides, and wide-gap ionic crystals, though there it stays too narrow. Narrower gaps were too wide, and transition-metal oxides' by up to 3 eV. The DFT code gives the levels and the moments, and our own scripts find the band edges among them.", "caveats": ["The authors of HISS fitted its three parameters partly to the band gaps of a small set of solids, and this crystal may have been among them."]}, "notes": ["The DFT code calculated the crystal as relaxed in r²SCAN, with no atom moved, in HISS, which has exact exchange only at middle range, on PBE: at most 36%, where two electrons are 0.8 Å apart, and none where they meet or are far apart."], "values": {"band_gap_by_HISS_in_eV": 4.54, "excess_of_the_least_direct_gap_over_the_band_gap_by_HISS_in_eV": 0.09}, "structure": {"cell": {"a": 3.241, "c": 16.317}, "sites": [["Na", "3a", 0, 0, 0], ["In", "3b", 0, 0, 0.5], ["O", "6c", 0, 0, 0.2381]], "relaxed_in": "r²SCAN", "starting_structure": "a calculated one from the Materials Project"}, "notes_on_the_results": {"notes": ["Band gap (HISS): 4.54 eV, indirect, from the zone-boundary point k = (0, 0, 1.5) to Γ. The least direct gap is 4.63 eV, at Γ. r²SCAN's own gap is 2.69 eV, and its least direct gap is 2.77 eV. Here k is in the reciprocal axes of the conventional cell."]}, "run_times": {"this_calculation": ["HISS single point with band energies (4 atoms, 196 k-points, bands at 3 k-points): 12 s on 16 vCPUs (AMD EPYC)."]}}